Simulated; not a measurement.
{"formula": "Y2SbAs", "space_group": "P6_3/mmc", "property": "relaxed structure and formation energy", "method": {"name": "r²SCAN+rVV10", "program": "dft"}, "notes": ["A learned potential took the relaxation's first steps, and DFT finished it. No distortion of lower symmetry was looked for, except any that an order of spins or orbitals brings, so the crystal may be unstable against one.", "The values with spin–orbit coupling rest on a further run, with no atom moved. All the others leave it out.", "The hull is built from a list of measured and predicted phases of these elements, in the same method. Most of those were relaxed by a learned potential and then loosely by DFT, which in a few left the potential's cell as it was.", "In our tests the cohesive energies of 22 transition metals missed by 0.4 eV per atom on average, and a compound carries its elements' errors in proportion.", "The states at the Fermi level are averaged over about 0.1 eV.", "The formation energy is relative to hcp Y (ferromagnetic in r²SCAN+rVV10, unlike the real metal; the moments lower that metal by about 40 meV per Y atom), rhombohedral Sb and grey As.", "Our list of phases has no other structure of this formula, so none was compared."], "structure": {"cell": {"a": 4.214, "c": 14.158}, "sites": [["Y", "4f", "1/3", "2/3", 0.6143], ["Sb", "2c", "1/3", "2/3", 0.25], ["As", "2a", 0, 0, 0]], "relaxed_in": "r²SCAN+rVV10", "before_relaxation": {"source": "a calculated one from the Alexandria database", "space_group": "P6_3/mmc", "cell": {"a": 4.232, "c": 14.235}, "sites": [["Y", "4f", "1/3", "2/3", 0.614], ["Sb", "2c", "1/3", "2/3", 0.25], ["As", "2a", 0, 0, 0]]}}, "values": {"formation_energy_eV_per_atom": -1.57, "energy_above_hull_meV_per_atom": 48, "cohesive_energy_eV_per_atom": 5.21, "band_gap_eV": 0.0, "states_at_fermi_level_per_eV_per_atom": 0.14, "unenhanced_sommerfeld_coefficient_mJ_per_K2_per_mol_of_atoms": 0.32, "density_g_per_cm3": 5.71, "volume_Å3_per_atom": 27.22, "magnetic_order": "none", "formation_energy_with_spin_orbit_eV_per_atom": -1.572, "band_gap_with_spin_orbit_eV": 0.0, "states_at_fermi_level_with_spin_orbit_per_eV_per_atom": 0.15, "dimensions_of_bonding": 3, "is_polar": false, "nearest_neighbours_Å": {"Y–As": 2.92, "Y–Sb": 3.1}, "neighbours": {"Y": "3 As at 2.92 Å and 3 Sb at 3.10 Å", "Sb": "6 Y at 3.10 Å [trigonal prism]", "As": "6 Y at 2.92 Å [AsY₆ octahedron]"}, "shortest_distances_of_other_pairs_Å": {"Y–Y": 3.84}, "lowest_mixture_of_other_formulas": [{"formula": "YAs", "space_group": "Fm-3m", "share_of_atoms": 0.5, "formation_energy_eV_per_atom": -1.831, "structure_is_from": "the Materials Project"}, {"formula": "YSb", "space_group": "Fm-3m", "share_of_atoms": 0.5, "formation_energy_eV_per_atom": -1.405, "structure_is_from": "the Materials Project"}], "energy_above_that_mixture_meV_per_atom": 48}, "notes_on_the_results": {"notes": ["Through its 3 As, Y shares edges with 3 Y, and corners with 9 Y (Y–As–Y 92 to 180°). That count leaves out Sb.", "No lower state came from starting with parallel spins.", "Its electrons could fill whole bands, but these overlap the next by at least 0.95 eV."], "on_the_method": {"known_error": "On compounds with a large volume per atom in our tests, it missed measured formation enthalpies by 0.06 eV per atom and volumes by 1.7% on average. Its competing phases and elements may have used any of our builds. Put on one zero, their energies agreed within 0.13 meV per atom in nine of ten, but about one magnetic run in fifty ended in another state."}}, "run_times": {"relaxation_and_ground_state": ["The learned potential PET-MAD, first guess at the structure, which DFT may not use (8 atoms): 13 s on 4 vCPUs (Intel Xeon).", "r²SCAN+rVV10 single point, 5 runs (8 atoms): from 12 s (243 k-points, light settings) to 24 s (576 k-points) on 4 vCPUs (Intel Xeon), summing to 99 s.", "r²SCAN+rVV10 relaxation (8 atoms, 243 k-points, 5 steps): 12 s on 16 vCPUs (Intel Xeon).", "r²SCAN+rVV10 single point with band energies (8 atoms, 300 k-points, bands at 108 k-points): 10 s on 16 vCPUs (Intel Xeon).", "r²SCAN+rVV10 single point with density of states (8 atoms, 98 k-points, 784-point k-mesh for the density of states): 28 s on 4 vCPUs (Intel Xeon).", "r²SCAN+rVV10+SOC single point with density of states (8 atoms, 98 k-points, 784-point k-mesh for the density of states): 21 s on 16 vCPUs (Intel Xeon).", "Together these used 21 vCPU-minutes."]}}